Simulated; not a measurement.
{"formula": "Bi4(P2Se6)3", "space_group": "P2_1/c", "property": "electric field gradients and quadrupole couplings", "method": {"name": "r²SCAN+rVV10", "program": "dft", "known_error": "In our tests on 74 crystals, 83 quadrupole couplings of various elements lay typically 10% from the measured ones, and within 25% four times in five, though small ones can be far off."}, "notes": ["The gradients are for atoms at rest. Vzz is the tensor's principal value of largest size. A coupling is the size of eQVzz/h, for the isotope's tabulated quadrupole moment Q (Stone, IAEA, INDC(NDS)-0833, 2021, and for Bi arXiv:2503.19488). A site's number counts its element's sites in the structure's order. The gradients are calculated with harder PAW data than usual, which can change the gradients at elements other than Bi by about a tenth.", "Spin–orbit coupling is left out, which can move the gradients at and beside Bi. In our tests it moved some heavy elements' by next to nothing, and Bi's in Bi₂Se₃ by over half.", "The remaining notes are on the crystal's structure and ground state.", "Without spin–orbit coupling, the gap in r²SCAN+rVV10 of a compound of Pb, Bi or Po can be far wider than the real one, as it is in PbTe and Bi₂Te₃.", "With spin–orbit coupling a gap in r²SCAN+rVV10 is usually too narrow, so it needn't be nearer the real one than the gap without."], "caution": "Some of these results are doubtful; see the notes after them.", "values": {"sites": {"Bi1": {"Vzz_1e21_V_per_m2": 14.1, "asymmetry": 0.47, "Vzz_axis": "at 83° to its shortest bond (to Se)", "isotope": "209Bi", "quadrupole_coupling_size_MHz": 144, "highest_NQR_line_MHz": 23.6}, "Bi2": {"Vzz_1e21_V_per_m2": -22.5, "asymmetry": 0.92, "Vzz_axis": "at 41° to its shortest bond (to Se)", "isotope": "209Bi", "quadrupole_coupling_size_MHz": 230, "highest_NQR_line_MHz": 35.5}, "P1": {"Vzz_1e21_V_per_m2": -0.71, "asymmetry": 0.28}, "P2": {"Vzz_1e21_V_per_m2": 0.84, "asymmetry": 0.52}, "P3": {"Vzz_1e21_V_per_m2": -0.54, "asymmetry": 0.56}, "Se1": {"Vzz_1e21_V_per_m2": 39.9, "asymmetry": 0.86}, "Se2": {"Vzz_1e21_V_per_m2": 44.5, "asymmetry": 0.78}, "Se3": {"Vzz_1e21_V_per_m2": 40.5, "asymmetry": 0.12}, "Se4": {"Vzz_1e21_V_per_m2": 37.4, "asymmetry": 0.62}, "Se5": {"Vzz_1e21_V_per_m2": 40.5, "asymmetry": 0.86}, "Se6": {"Vzz_1e21_V_per_m2": 43.1, "asymmetry": 0.29}, "Se7": {"Vzz_1e21_V_per_m2": 42.0, "asymmetry": 0.33}, "Se8": {"Vzz_1e21_V_per_m2": 43.1, "asymmetry": 0.66}, "Se9": {"Vzz_1e21_V_per_m2": 39.2, "asymmetry": 0.9}}}, "structure": {"cell": {"a": 9.601, "b": 7.463, "c": 22.839, "beta": 113.1}, "sites": [["Bi", "4e", 0.0705, 0.0813, 0.3366], ["Bi", "4e", 0.3872, 0.1848, 0.6474], ["P", "4e", 0.0755, 0.062, 0.1446], ["P", "4e", 0.2456, 0.6583, 0.6863], ["P", "4e", 0.4251, 0.5587, 0.9532], ["Se", "4e", 0.1218, 0.1527, 0.0624], ["Se", "4e", 0.1491, 0.0545, 0.88], ["Se", "4e", 0.1522, 0.2363, 0.7206], ["Se", "4e", 0.1588, 0.6399, 0.1092], ["Se", "4e", 0.2015, 0.5889, 0.9571], ["Se", "4e", 0.2211, 0.7398, 0.2713], ["Se", "4e", 0.4288, 0.1333, 0.3816], ["Se", "4e", 0.4695, 0.5448, 0.7034], ["Se", "4e", 0.4712, 0.1828, 0.0516]], "relaxed_in": "r²SCAN+rVV10", "starting_structure": "a calculated one from the Materials Project"}, "ground_state": {"method": "r²SCAN+rVV10", "program": "dft", "energy_above_hull_meV_per_atom": 0, "magnetic_order": "none"}, "notes_on_the_results": {"notes": ["By Löwdin's projections, Bi1's p orbital along the axis of Vzz holds 0.73 electrons, and the two across it 0.76 each on average; Bi2's p orbital along the axis of Vzz holds 0.79 electrons, and the two across it 0.74 each on average. These counts move charge from anions to cations, so they compare only between sites with like neighbours, and to about 0.03 electron. In our tests an imbalance of under 0.2 electron followed the gradient poorly.", "Where the asymmetry is near 1, Vzz's sign and axis say little.", "The remaining notes are on the crystal's structure and ground state.", "The ground state's band edges weren't searched for again with spin–orbit coupling, so its gap with that may be too wide."]}, "run_times": {"this_property": ["r²SCAN+rVV10 single point with electric field gradients (56 atoms, 32 k-points, 800 eV cutoff): 4.1 min on 16 vCPUs (Intel Xeon).", "r²SCAN+rVV10 single point (56 atoms, 32 k-points): 2.8 min on 16 vCPUs (Intel Xeon).", "Together these used 1.8 vCPU-hours."]}}